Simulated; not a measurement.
{"formula": "Sr3Ti2VO9", "space_group": "C2/m", "property": "electronic permittivity and Born charges", "method": {"name": "HSE06 perturbation theory, with the ions held, on the structure from r²SCAN+U (U = 1.4 eV on Ti and 1 eV on V), in its magnetic order and averaged over that order's domains", "program": "dft", "known_error": "In our tests of HSE06 on 15 magnetic insulators, beside four in which it gave no value or didn't finish, the electronic permittivity was typically 6% from the measured one, and no crystal's mean error was much over 10%, except in two compounds of Eu, whose values were 20 and 51% too high."}, "notes": ["The indices and the reflectance, at normal incidence, hold well below the gap and above the vibrations, and the polarisability is by Clausius and Mossotti's relation. A single permittivity is a mean over directions, and the single index and the reflectance follow from the mean electronic permittivity. The principal indices are listed lowest first, and the birefringence is their spread.", "Tensors have x along a and y in the plane of a and b, and a Born tensor is that of the atom at its site's listed position, with a row for each direction of the field. An element's sites are numbered in the structure's order.", "The structure's stability wasn't tested in HSE06.", "The remaining notes are on the crystal's structure and ground state.", "r²SCAN+U can choose the wrong magnetic order, or give one to a crystal that really has none.", "A U can give moments to a compound with one d electron that really has none, as it does the metal SrVO₃, and VO₂, whose ions really pair.", "With a U, an order of the d orbitals can distort a crystal far more than it really does."], "caution": "Some of these results are doubtful; see the notes after them.", "structure": {"cell": {"a": 9.503, "b": 5.532, "c": 6.745, "beta": 90.78}, "sites": [["Sr", "2a", 0, 0, 0], ["Sr", "4i", 0.3334, 0, 0.334], ["Ti", "4i", 0.3347, 0, 0.8319], ["V", "2c", 0, 0, 0.5], ["O", "2b", 0, 0.5, 0], ["O", "4e", 0.25, 0.25, 0], ["O", "4i", 0.1558, 0, 0.6672], ["O", "8j", 0.089, 0.2518, 0.3361]], "relaxed_in": "r²SCAN+U (U = 1.4 eV on Ti and 1 eV on V)", "starting_structure": "a calculated one from the Alexandria database"}, "values": {"electronic_permittivity": 5.25, "refractive_index": 2.29, "principal_refractive_indices": [2.279, 2.281, 2.313], "birefringence": 0.034, "reflectance_below_the_gap": 0.154, "electronic_polarisability_Å3_per_formula_unit": 24.8, "electronic_permittivity_tensor": [[5.27, 0, 0.08], [0, 5.2, 0], [0.08, 0, 5.27]], "born_charges_e": [{"site": "Sr1", "mean": 2.54, "tensor": [[2.45, 0, 0.18], [0, 2.56, 0], [-0.1, 0, 2.61]]}, {"site": "Sr2", "mean": 2.53, "tensor": [[2.58, 0, -0.06], [0, 2.51, 0], [0.08, 0, 2.51]]}, {"site": "Ti", "mean": 6.94, "tensor": [[6.85, 0, -0.02], [0, 6.94, 0], [0.07, 0, 7.02]]}, {"site": "V", "mean": 6.46, "tensor": [[7.04, 0, 0.92], [0, 5.88, 0], [0.79, 0, 6.45]]}, {"site": "O1", "mean": -3.12, "tensor": [[-4.28, 0, -1.8], [0, -1.87, 0], [-1.82, 0, -3.22]]}, {"site": "O2", "mean": -3.18, "tensor": [[-2.63, 1.03, 0.77], [1.02, -3.68, -1.44], [0.8, -1.5, -3.22]]}, {"site": "O3", "mean": -3.23, "tensor": [[-4.5, 0, -1.87], [0, -1.92, 0], [-1.85, 0, -3.28]]}, {"site": "O4", "mean": -3.0, "tensor": [[-2.46, -1.02, 0.76], [-1.02, -3.56, 1.45], [0.74, 1.41, -2.98]]}]}, "ground_state": {"method": "r²SCAN+U", "program": "dft", "energy_above_hull_meV_per_atom": 3, "magnetic_order": "antiferromagnetic"}, "notes_on_the_results": {"notes": ["Where the gap without exact exchange is narrow or closed, as it is here, HSE06's electronic permittivity can be far off.", "The remaining notes are on the crystal's structure and ground state.", "The crystal's relaxation began in space group P-3m1 with 15 atoms in the primitive cell, and didn't keep that symmetry."]}, "run_times": {"this_property": ["HSE06 single point (30 atoms, 24 k-points, spin-polarised): 9.9 min on 16 vCPUs (Intel Xeon).", "HSE06 DFPT permittivity and Born charges with their ground state (30 atoms, 24 k-points, further k-points of its own for the field's response, spin-polarised): 43 min on 32 vCPUs (Intel Xeon).", "Together these used 25 vCPU-hours."]}}